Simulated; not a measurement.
{"formula": "Mn(NO3)2", "space_group": "Pa-3", "property": "infrared spectrum", "method": {"name": "r²SCAN+U (U = 1.7 eV on Mn), from the harmonic vibrations at Γ and the Born charges, with those charges from Berry phases, and with the electronic permittivity in HSE06", "program": "dft", "known_error": "In our tests of r²SCAN on 200 measured infrared and Raman lines of 41 crystals, half of the frequencies were within 1.6% and nine in ten within 7%, soft ones worst, but no intensity was compared with a measurement; none of those tests was on a magnet."}, "notes": ["In our tests HSE06's electronic permittivity was 5% below the measured one in MnO, and 7 to 25% below PBEsol+U's in four oxides.", "By symmetry, the optical modes are 4Ag + 4Eg + 12Tg, seen in Raman spectra alone; 14Tu, seen in infrared spectra alone; and 5Au + 5Eu, seen in neither.", "Only a few kinds of bond are examined in naming a mode's motion, so it may also stretch others.", "The magnetic order has less symmetry than the atoms, and the modes are averaged over its domains, so any splitting that it causes is left out.", "The lines are at their harmonic, transverse frequencies. Stability away from Γ wasn't calculated. Intensities are areas, averaged over directions and for a mole of the formula as it's written. A relative one has the largest as 100, and is null where symmetry forbids the line. Only the main shares of the kinetic energy are given.", "The remaining notes are on the crystal's structure and ground state.", "In our tests on oxides of divalent Mn or Ni, the gap in r²SCAN with a U was mostly too narrow, by up to 1.8 eV.", "r²SCAN+U can choose the wrong magnetic order, or give one to a crystal that really has none."], "caution": "The crystal's structure or ground state is in some doubt; see the notes after the results.", "values": {"infrared_active_lines": 14, "strongest_line_cm-1": 1379, "its_intensity_km_per_mol": 4512, "total_intensity_km_per_mol": 5224, "highest_polar_longitudinal_frequency_cm-1": 1476, "lines": [{"frequency_cm-1": 56, "symmetry": "Eu", "relative_intensity": null, "raman_active": false, "kinetic_energy": "Mn 46%, O 46%"}, {"frequency_cm-1": 57, "symmetry": "Tu", "relative_intensity": 0, "raman_active": false, "kinetic_energy": "O 62%, Mn 29%"}, {"frequency_cm-1": 83, "symmetry": "Au", "relative_intensity": null, "raman_active": false, "kinetic_energy": "O 67%, Mn 21%"}, {"frequency_cm-1": 92, "symmetry": "Ag", "relative_intensity": null, "raman_active": true, "kinetic_energy": "O 78%, N 22%", "motion": "shifts NO₃ groups"}, {"frequency_cm-1": 106, "symmetry": "Tg", "relative_intensity": null, "raman_active": true, "kinetic_energy": "O 88%"}, {"frequency_cm-1": 115, "symmetry": "Tu", "relative_intensity": 0, "raman_active": false, "kinetic_energy": "Mn 53%, O 45%"}, {"frequency_cm-1": 129, "symmetry": "Tg", "relative_intensity": null, "raman_active": true, "kinetic_energy": "O 81%, N 19%", "motion": "shifts NO₃ groups"}, {"frequency_cm-1": 133, "symmetry": "Tu", "relative_intensity": 0, "raman_active": false, "kinetic_energy": "O 63%, Mn 36%", "motion": "turns NO₃ groups"}, {"frequency_cm-1": 134, "symmetry": "Tu", "relative_intensity": 2, "raman_active": false, "kinetic_energy": "O 60%, Mn 25%, N 16%", "motion": "shifts NO₃ groups"}, {"frequency_cm-1": 135, "symmetry": "Au", "relative_intensity": null, "raman_active": false, "kinetic_energy": "O 61%, Mn 28%"}, {"frequency_cm-1": 135, "symmetry": "Eg", "relative_intensity": null, "raman_active": true, "kinetic_energy": "O 88%"}, {"frequency_cm-1": 141, "symmetry": "Tg", "relative_intensity": null, "raman_active": true, "kinetic_energy": "O 100%", "motion": "turns NO₃ groups"}, {"frequency_cm-1": 144, "symmetry": "Eu", "relative_intensity": null, "raman_active": false, "kinetic_energy": "O 70%, Mn 29%", "motion": "turns NO₃ groups"}, {"frequency_cm-1": 166, "symmetry": "Tu", "relative_intensity": 0, "raman_active": false, "kinetic_energy": "O 90%", "motion": "turns NO₃ groups"}, {"frequency_cm-1": 174, "symmetry": "Tg", "relative_intensity": null, "raman_active": true, "kinetic_energy": "O 87%", "motion": "shifts NO₃ groups"}, {"frequency_cm-1": 186, "symmetry": "Eg", "relative_intensity": null, "raman_active": true, "kinetic_energy": "O 90%"}, {"frequency_cm-1": 204, "symmetry": "Tg", "relative_intensity": null, "raman_active": true, "kinetic_energy": "O 83%, N 17%", "motion": "shifts NO₃ groups"}, {"frequency_cm-1": 207, "symmetry": "Eu", "relative_intensity": null, "raman_active": false, "kinetic_energy": "O 62%, Mn 24%", "motion": "shifts NO₃ groups"}, {"frequency_cm-1": 208, "symmetry": "Tu", "relative_intensity": 9, "raman_active": false, "kinetic_energy": "O 50%, Mn 38%", "motion": "stretches Mn–O"}, {"frequency_cm-1": 227, "symmetry": "Tg", "relative_intensity": null, "raman_active": true, "kinetic_energy": "O 93%", "motion": "turns NO₃ groups"}, {"frequency_cm-1": 237, "symmetry": "Ag", "relative_intensity": null, "raman_active": true, "kinetic_energy": "O 100%", "motion": "turns NO₃ groups"}, {"frequency_cm-1": 242, "symmetry": "Tu", "relative_intensity": 0, "raman_active": false, "kinetic_energy": "O 55%, Mn 34%", "motion": "stretches Mn–O"}, {"frequency_cm-1": 278, "symmetry": "Tu", "relative_intensity": 0, "raman_active": false, "kinetic_energy": "O 55%, Mn 45%", "motion": "stretches Mn–O"}, {"frequency_cm-1": 294, "symmetry": "Au", "relative_intensity": null, "raman_active": false, "kinetic_energy": "Mn 51%, O 49%", "motion": "stretches Mn–O"}, {"frequency_cm-1": 747, "symmetry": "Eu", "relative_intensity": null, "raman_active": false, "kinetic_energy": "O 94%", "motion": "bends NO₃ groups"}, {"frequency_cm-1": 749, "symmetry": "Eg", "relative_intensity": null, "raman_active": true, "kinetic_energy": "O 94%", "motion": "bends NO₃ groups"}, {"frequency_cm-1": 750, "symmetry": "Tu", "relative_intensity": 0, "raman_active": false, "kinetic_energy": "O 93%", "motion": "bends NO₃ groups"}, {"frequency_cm-1": 751, "symmetry": "Tg", "relative_intensity": null, "raman_active": true, "kinetic_energy": "O 94%", "motion": "bends NO₃ groups"}, {"frequency_cm-1": 754, "symmetry": "Tg", "relative_intensity": null, "raman_active": true, "kinetic_energy": "O 93%", "motion": "bends NO₃ groups"}, {"frequency_cm-1": 757, "symmetry": "Tu", "relative_intensity": 0, "raman_active": false, "kinetic_energy": "O 93%", "motion": "bends NO₃ groups"}, {"frequency_cm-1": 798, "symmetry": "Tu", "relative_intensity": 0, "raman_active": false, "kinetic_energy": "N 77%, O 23%", "motion": "bends NO₃ groups"}, {"frequency_cm-1": 800, "symmetry": "Ag", "relative_intensity": null, "raman_active": true, "kinetic_energy": "N 78%, O 22%", "motion": "bends NO₃ groups"}, {"frequency_cm-1": 800, "symmetry": "Tg", "relative_intensity": null, "raman_active": true, "kinetic_energy": "N 77%, O 23%", "motion": "bends NO₃ groups"}, {"frequency_cm-1": 801, "symmetry": "Au", "relative_intensity": null, "raman_active": false, "kinetic_energy": "N 77%, O 23%", "motion": "bends NO₃ groups"}, {"frequency_cm-1": 1101, "symmetry": "Tg", "relative_intensity": null, "raman_active": true, "kinetic_energy": "O 100%", "motion": "stretches N–O symmetrically"}, {"frequency_cm-1": 1102, "symmetry": "Tu", "relative_intensity": 0, "raman_active": false, "kinetic_energy": "O 100%", "motion": "stretches N–O symmetrically"}, {"frequency_cm-1": 1109, "symmetry": "Au", "relative_intensity": null, "raman_active": false, "kinetic_energy": "O 100%", "motion": "stretches N–O symmetrically"}, {"frequency_cm-1": 1109, "symmetry": "Ag", "relative_intensity": null, "raman_active": true, "kinetic_energy": "O 100%", "motion": "stretches N–O symmetrically"}, {"frequency_cm-1": 1374, "symmetry": "Eg", "relative_intensity": null, "raman_active": true, "kinetic_energy": "N 72%, O 28%", "motion": "stretches N–O antisymmetrically"}, {"frequency_cm-1": 1379, "symmetry": "Tu", "relative_intensity": 100, "raman_active": false, "kinetic_energy": "N 72%, O 28%", "motion": "stretches N–O antisymmetrically"}, {"frequency_cm-1": 1410, "symmetry": "Tg", "relative_intensity": null, "raman_active": true, "kinetic_energy": "N 72%, O 28%", "motion": "stretches N–O antisymmetrically"}, {"frequency_cm-1": 1426, "symmetry": "Eu", "relative_intensity": null, "raman_active": false, "kinetic_energy": "N 72%, O 28%", "motion": "stretches N–O antisymmetrically"}, {"frequency_cm-1": 1441, "symmetry": "Tu", "relative_intensity": 0, "raman_active": false, "kinetic_energy": "N 71%, O 29%", "motion": "stretches N–O antisymmetrically"}, {"frequency_cm-1": 1470, "symmetry": "Tg", "relative_intensity": null, "raman_active": true, "kinetic_energy": "N 70%, O 30%", "motion": "stretches N–O antisymmetrically"}]}, "structure": {"cell": {"a": 7.664}, "sites": [["Mn", "4a", 0, 0, 0], ["N", "8c", 0.3268, 0.3268, 0.3268], ["O", "24d", 0.0534, 0.7168, 0.3172]], "relaxed_in": "r²SCAN+U (U = 1.7 eV on Mn)", "starting_structure": "a measured one from the Crystallography Open Database"}, "ground_state": {"method": "r²SCAN+U", "program": "dft", "energy_above_hull_meV_per_atom": 0, "magnetic_order": "antiferromagnetic"}, "notes_on_the_results": {"notes": ["The Born charges, as means over directions and each element's atoms, are 2.59 for Mn, 2.11 for N and −1.13 for O. A line's dipole needn't follow from the mean Born charges, since their principal values run from 0.23 to 3.04 for N and from −2.27 to −0.32 for O. A flat surface's strongest phonon polariton, at which the permittivity is −1, lies at 1451 cm⁻¹.", "The remaining notes are on the crystal's structure and ground state.", "Its volume ends 6% larger than in the measured structure from which it began, which is beyond the usual error."]}, "run_times": {"this_property": ["r²SCAN+U finite-difference Γ-point phonons with their ground state (36 atoms, 3×3×3 k-mesh, spin-polarised): 17 min on 16 vCPUs (AMD EPYC).", "r²SCAN+U single point with Berry-phase polarisation, 11 runs (36 atoms, 3×3×3 k-mesh, spin-polarised): 3.2 to 9.4 min each on 4 vCPUs, summing to 66 min.", "r²SCAN+U single point with Berry-phase polarisation, 17 runs (36 atoms, 3×3×3 k-mesh, spin-polarised): 73 s to 4.3 min each on 16 vCPUs, summing to 32 min.", "HSE06 single point (36 atoms, 2×2×2 k-mesh, spin-polarised): 47 s on 16 vCPUs (AMD EPYC).", "HSE06 DFPT permittivity and Born charges with their ground state (36 atoms, 2×2×2 k-mesh, spin-polarised): 46 min on 32 vCPUs (Intel Xeon).", "Together these used 43 vCPU-hours."]}}